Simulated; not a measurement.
{"formula": "AgMg2NpO6", "space_group": "R3", "property": "band gap", "method": {"name": "HSE06, without phonons or spin–orbit coupling, but for the values that name the coupling", "program": "dft", "known_error": "In our three tests on gaps that end in an empty f level, HSE06 without spin–orbit coupling lay 0 to 1.1 eV above the measured optical gap."}, "notes": ["The change that spin–orbit coupling makes to the gap is from HSE06 made self-consistent with it.", "Coordinates of k are in the reciprocal axes of the conventional cell."], "values": {"band_gap_eV": 2.0, "gap_type": "indirect", "valence_top_at": "zone-boundary point k = (0, 0.5, 1)", "conduction_bottom_at": "Γ", "least_direct_gap_eV": 2.07, "least_direct_gap_at": "zone-boundary point k = (0, 0.5, 1)", "band_gap_with_spin_orbit_eV": 1.7, "least_direct_gap_with_spin_orbit_eV": 1.77}, "structure": {"cell": {"a": 5.402, "c": 14.611}, "sites": [["Ag", "3a", 0, 0, 0], ["Mg", "3a", 0, 0, 0.2087], ["Mg", "3a", 0, 0, 0.7267], ["Np", "3a", 0, 0, 0.5223], ["O", "9b", 0.0049, 0.3406, 0.7898], ["O", "9b", 0.0764, 0.7155, 0.2781]], "relaxed_in": "r²SCAN", "starting_structure": "a calculated one from the Alexandria database"}, "ground_state": {"method": "r²SCAN", "program": "dft", "energy_above_hull_meV_per_atom": 93, "band_gap_eV": 0.62, "band_gap_with_spin_orbit_eV": 0.45, "magnetic_order": "none"}, "notes_on_the_results": {"notes": ["The coupling changes the ground state's gap by at most a third, and on average narrows its direct gaps by under a third of the least one, so the bands are taken not to be inverted by it."]}, "run_times": {"this_property": ["HSE06 single point with band energies (10 atoms, 5×5×5 k-mesh, bands at 4 k-points): 61 s on 16 vCPUs (Intel Xeon).", "HSE06+SOC single point with band energies (10 atoms, 5×5×5 k-mesh, bands at 3 k-points): 3.9 min on 16 vCPUs (Intel Xeon).", "Together these used 79 vCPU-minutes."]}}